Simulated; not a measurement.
{"reaction": "Ti(C5Me5)(OMe)3 + HF → TiF(OMe)3 + C5Me5H", "what": "Exchange of C5Me5 in trimethoxo(pentamethylcyclopentadienyl)titanium with HF, in the gas", "ligands": {"C5Me5": "pentamethylcyclopentadienyl", "OMe": "methoxo"}, "about": "Each species is calculated as one uncharged molecule in vacuum, in its lowest form found, whatever its form in a real solid, liquid or vapour. Molecules are chosen to fill series, and some have never been made.", "series": ["Exchange of X in Ti(OMe)3X with HF, in the gas", "Exchange of C5Me5 in Ti(C5Me5)(OMe)3 with a co-reactant, in the gas"], "method": {"program": "The DFT code, in Gaussian basis sets, with all electrons and scalar relativity (X2C).", "structures": "Shapes, conformers and spins were searched with the learned potential OrbMol-v2. The lowest few of each spin were then relaxed in PBE0-D3(BJ), which also gave the harmonic vibrations. That used x2c-TZVPPall on C and H, and the energies' basis on other atoms.", "energies": "Single points on those structures, each with a search for lower electronic states, in x2c-TZVPPall (quadruple zeta from K on) with added diffuse functions, and with no counterpoise correction. Open shells are unrestricted, and so is a singlet where that lowers it. Each species has the spin that is lowest in ωB97M-V, which is the main method. ωB97M(2) is a double hybrid.", "CCSD(T)": "On restricted Hartree–Fock orbitals, in x2c-TZVPPall, plus MP2's change on going to x2c-QZVPPall with added diffuse functions. Hf to Hg instead have cc-pwCVTZ-PP and cc-pwCVQZ-PP, with core potentials. The valence is correlated, with any shells just under it, and the rest is frozen. It isn't extrapolated to a complete basis.", "thermal_terms": "An ideal gas at 1 bar, of rigid rotors with PBE0-D3(BJ)'s unscaled harmonic vibrations. The entropy of modes under about 100 cm⁻¹ is damped by Grimme's formula. Only one conformer counts, so entropies and free energies of floppy molecules are rough. All the methods share these terms, and the spin–orbit shift.", "charges_and_bond_orders": "Intrinsic charges and spin populations come from the DFT code's own form of intrinsic atomic orbitals, and bond orders are Wiberg–Mayer indices in similar orbitals.", "spin_orbit_coupling": "Only degenerate radicals' first-order lowering is counted, from their PBE0 orbitals, or for a free atom from the DFT code's built-in PBE atom."}, "check_against_measurements": "This reaction counts as unchecked, as the check had too few cases like it. On 30 measured exchange enthalpies (nearly all the mean, per ligand, of replacing all of a centre's halides, methyls or hydrides with HF or water), ωB97M-V is off by a mean of 5 kJ/mol (11%), and passes the marks that were set beforehand.", "check_of_the_search": "Of 139 random reactions that were searched again, with 2.5 times the effort and other random starts, 0 of 263 species and 2 of 32 saddles came out over 4 kJ/mol lower. The largest fall in a barrier was 41 kJ/mol (13%). The reaction enthalpies moved by a mean of 0.1 kJ/mol (0.04%). That leaves out 1 whose repeat hadn't ended.", "products_less_reactants": {"enthalpy_at_298_K_kJ_per_mol": {"ωB97M-V": -38.8, "PBE0-D3(BJ)": -37.5, "r²SCAN-D4": -47.1, "ωB97M(2)": -25.3, "CCSD(T)": -19.7}, "agreement": "The 5 values agree on its sign. They span 27 kJ/mol, or 71% of ωB97M-V's.", "its_parts_kJ_per_mol": {"ωB97M-V electronic energy": -40.7, "spin–orbit shift": 0.0, "PBE0-D3(BJ) zero-point energy": 5.6, "heating to 298 K": -3.7}, "PBE0-D3(BJ)_entropy_at_298_K_J_per_mol_K": 58, "ωB97M-V_Gibbs_energy_at_1_bar_kJ_per_mol": {"298 K": -56, "500 K": -67, "700 K": -77}, "D3(BJ)_dispersion's_part_of_PBE0's_value_kJ_per_mol": 35.5}, "barrier": {"path": "One step, in the reactant's spin, in which one molecule of the co-reactant binds to the centre, and passes a hydrogen to the leaving ligand's donor atom. No other mechanism was searched, and one may be faster. Any complex of the two reactants isn't calculated here. Where a Lewis acid meets a base such as NH3 or H2O, the barrier from their complex can be higher by 100 kJ/mol or more.", "search": "It's the lowest found in 40 tries with the learned potential OrbMol-v2, refined in PBE0-D3(BJ). Only the potential's own saddle, which lies close by, was followed downhill to both sides.", "check_against_measurements": "This kind of step is unchecked, as the check had no such case. A check on 9 measured activation energies (of β-hydride elimination from alkyls of B, Al and Ga, and of the decay of SiH4, Si2H6 and GeH4) missed its marks, as only 5 gave a saddle in PBE0. With ωB97M-V added for such saddles, 9 of the same cases give one, and ωB97M-V is off by a mean of 10 kJ/mol (6.3%), and most on Si2H6, whose saddle lies under its products. Its changes between like molecules are 83% off, and too few are clear for a verdict.", "from_the_separate_reactants_to_the_saddle_without_tunnelling": {"enthalpy_at_298_K_kJ_per_mol": {"ωB97M-V": 78.4, "PBE0-D3(BJ)": 68.7, "r²SCAN-D4": 47.3, "ωB97M(2)": 83.5}, "agreement": "The 4 values agree on its sign. They span 36 kJ/mol, or 46% of ωB97M-V's.", "its_parts_kJ_per_mol": {"ωB97M-V electronic energy": 88.6, "spin–orbit shift": 0.0, "PBE0-D3(BJ) zero-point energy": -5.8, "heating to 298 K": -4.3}, "PBE0-D3(BJ)_entropy_at_298_K_J_per_mol_K": -143, "ωB97M-V_Gibbs_energy_at_1_bar_kJ_per_mol": {"298 K": 121, "500 K": 151, "700 K": 182}, "D3(BJ)_dispersion's_part_of_PBE0's_value_kJ_per_mol": -3.1}, "saddle_in_PBE0-D3(BJ)": {"imaginary_wavenumber_cm⁻¹": 632, "breaking": [{"bond": "F–H", "length_Å": 1.141, "order": 0.39}, {"bond": "Ti–C", "length_Å": 3.427, "order": 0.03}], "forming": [{"bond": "C–H", "length_Å": 1.393, "order": 0.32}, {"bond": "Ti–F", "length_Å": 2.09, "order": 0.27}], "moving_hydrogen's_intrinsic_charge_e": 0.38, "centre's_intrinsic_charge_e": 1.51, "atoms_Å": "Ti 0.000 0.000 0.000; C 3.568 2.804 1.432; C 2.655 2.118 0.458; C 1.541 2.733 -0.205; C 0.921 4.025 0.187; C 1.125 1.900 -1.244; C 0.139 2.293 -2.304; C 2.010 0.749 -1.274; C 2.115 -0.269 -2.371; C 2.951 0.910 -0.253; C 4.054 -0.028 0.082; H 4.321 3.409 0.918; H 4.101 2.085 2.057; H 3.016 3.468 2.099; H 0.761 4.083 1.267; H -0.042 4.170 -0.301; H 1.562 4.871 -0.083; H 0.007 1.495 -3.031; H 0.492 3.176 -2.843; H -0.847 2.531 -1.899; H 1.193 -0.345 -2.942; H 2.922 -0.003 -3.061; H 2.331 -1.266 -1.983; H 5.014 0.335 -0.301; H 3.883 -1.016 -0.346; H 4.167 -0.145 1.162; C -2.070 -0.324 -2.116; O -0.819 -0.458 -1.527; H -2.003 0.260 -3.040; H -2.764 0.180 -1.433; H -2.472 -1.311 -2.365; C 1.071 -2.226 1.702; O 0.509 -1.614 0.586; H 0.323 -2.843 2.211; H 1.456 -1.487 2.411; H 1.894 -2.877 1.389; C -1.947 1.192 1.966; O -1.475 0.693 0.756; H -2.542 2.093 1.787; H -1.122 1.443 2.639; H -2.587 0.452 2.459; F 0.947 0.743 1.709; H 1.761 1.392 1.242"}}, "rates": {"method": "Transition-state theory for this one path, with no tunnelling or recrossing, for a free precursor molecule in 100 Pa of the co-reactant. It's capped where the step or its reverse would outrun the collisions of hard spheres 5 Å across. Where the two bind by over about 90 kJ/mol, most of the precursor can be held as their complex, and reacts more slowly than this. It's the forward rate alone, in the high-pressure limit, so a small molecule at a reactor's pressure can be far slower, and a surface far faster. The rates aren't checked against measurements, and an error of 10 kJ/mol changes one 8-fold at 300 °C. The methods share their entropies, whose error can be tenfold too, and isn't in the spread.", "200 °C": {"log10_of_the_rate_per_s": {"ωB97M-V": -6.3, "PBE0-D3(BJ)": -5.2, "r²SCAN-D4": -2.8, "ωB97M(2)": -6.8}, "spread_across_methods_in_powers_of_ten": 4.0, "in_ωB97M-V": {"set_by": "the saddle", "ΔH_kJ_per_mol": 78, "log10_of_the_prefactor_of_exp(−ΔH/RT)_per_s": 2.3}}, "300 °C": {"log10_of_the_rate_per_s": {"ωB97M-V": -4.7, "PBE0-D3(BJ)": -3.9, "r²SCAN-D4": -1.9, "ωB97M(2)": -5.2}, "spread_across_methods_in_powers_of_ten": 3.3, "in_ωB97M-V": {"set_by": "the saddle", "ΔH_kJ_per_mol": 78, "log10_of_the_prefactor_of_exp(−ΔH/RT)_per_s": 2.4}}, "400 °C": {"log10_of_the_rate_per_s": {"ωB97M-V": -3.7, "PBE0-D3(BJ)": -2.9, "r²SCAN-D4": -1.2, "ωB97M(2)": -4.0}, "spread_across_methods_in_powers_of_ten": 2.8, "in_ωB97M-V": {"set_by": "the saddle", "ΔH_kJ_per_mol": 78, "log10_of_the_prefactor_of_exp(−ΔH/RT)_per_s": 2.4}}}, "species": [{"species": "Ti(C5Me5)(OMe)3", "name": "trimethoxo(pentamethylcyclopentadienyl)titanium", "formula": "C13H24O3Ti", "spin": "singlet", "starts_relaxed": {"by the learned potential": 32, "by DFT, until clearly higher": 2}, "in_PBE0-D3(BJ)": {"bonds_to_the_centre": [{"ligand": "C5Me5", "count": 1, "binds": "by 5 of its 5 possible donor atoms", "distances_Å": {"Ti–C": [2.358, 2.367, 2.377, 2.389, 2.402]}, "sum_of_those_bonds'_orders": 1.1, "ligand's_intrinsic_charge_e": -0.28}, {"ligand": "OMe", "count": 1, "distances_Å": {"Ti–O": 1.815}, "bond_order": 0.94, "relaxed_force_constant_N_per_m": 290, "ligand's_intrinsic_charge_e": -0.38}, {"ligand": "OMe", "count": 1, "distances_Å": {"Ti–O": 1.796}, "bond_order": 0.98, "relaxed_force_constant_N_per_m": 346, "ligand's_intrinsic_charge_e": -0.36}, {"ligand": "OMe", "count": 1, "distances_Å": {"Ti–O": 1.844}, "bond_order": 0.87, "relaxed_force_constant_N_per_m": 297, "ligand's_intrinsic_charge_e": -0.41}], "angles_degrees": {"C5Me5–Ti–O": [110, 118, 119], "O–Ti–O": [101, 103, 105]}, "centre's_charge_e": {"intrinsic": 1.42, "Bader": 2.17}, "dipole_moment_D": 1.41, "highest_filled_level_eV": -6.17, "orbital_gap_eV": 5.64, "zero_point_energy_kJ_per_mol": 913.7, "entropy_at_298_K_J_per_mol_K": 678, "strongest_harmonic_infrared_bands_[cm⁻¹,km/mol]": [[589, 265], [1166, 206], [1188, 282], [1223, 304], [2993, 322]], "atoms_Å": "Ti 0.000 0.000 0.000; C 2.021 2.386 1.408; C 1.768 1.617 0.161; C 0.890 2.023 -0.877; C 0.081 3.274 -0.857; C 0.945 1.048 -1.901; C 0.250 1.075 -3.219; C 1.834 0.025 -1.482; C 2.190 -1.175 -2.292; C 2.348 0.383 -0.209; C 3.350 -0.378 0.591; H 2.470 3.357 1.180; H 2.701 1.854 2.073; H 1.089 2.557 1.949; H -0.403 3.409 0.112; H -0.696 3.267 -1.620; H 0.711 4.151 -1.034; H -0.343 0.173 -3.385; H 0.977 1.146 -4.032; H -0.417 1.932 -3.302; H 1.314 -1.610 -2.777; H 2.900 -0.913 -3.083; H 2.654 -1.951 -1.684; H 4.346 0.061 0.487; H 3.416 -1.416 0.268; H 3.103 -0.379 1.654; C -2.618 0.800 -1.266; O -1.590 -0.046 -0.874; H -2.407 1.266 -2.235; H -2.780 1.600 -0.534; H -3.550 0.233 -1.364; C 0.925 -2.877 0.786; O 0.245 -1.716 0.469; H 0.214 -3.670 1.039; H 1.590 -2.729 1.644; H 1.531 -3.228 -0.058; C -1.503 0.325 2.389; O -0.498 0.841 1.563; H -2.451 0.210 1.850; H -1.668 1.004 3.231; H -1.227 -0.658 2.788"}}, {"species": "HF", "name": "hydrogen fluoride", "formula": "HF", "smiles": "F", "spin": "singlet"}, {"species": "TiF(OMe)3", "name": "fluorotrimethoxotitanium", "formula": "C3H9FO3Ti", "spin": "singlet", "starts_relaxed": {"by the learned potential": 32, "by DFT, until clearly higher": 2}, "in_PBE0-D3(BJ)": {"bonds_to_the_centre": [{"ligand": "F", "count": 1, "distances_Å": {"Ti–F": 1.785}, "bond_order": 0.77, "relaxed_force_constant_N_per_m": 388, "ligand's_intrinsic_charge_e": -0.52}, {"ligand": "OMe", "count": 3, "distances_Å": {"Ti–O": 1.775}, "bond_order": 1.01, "relaxed_force_constant_N_per_m": 377, "ligand's_intrinsic_charge_e": -0.35}], "angles_degrees": {"F–Ti–O": [110], "O–Ti–O": [109]}, "centre's_charge_e": {"intrinsic": 1.56, "Bader": 2.35}, "dipole_moment_D": 3.5, "highest_filled_level_eV": -8.15, "orbital_gap_eV": 7.23, "zero_point_energy_kJ_per_mol": 334.5, "entropy_at_298_K_J_per_mol_K": 472, "strongest_harmonic_infrared_bands_[cm⁻¹,km/mol]": [[652, 383], [726, 235], [1171, 276], [1193, 946], [3016, 240]], "atoms_Å": "Ti 0.000 0.000 0.000; F 0.753 -1.288 -0.980; C 1.897 2.201 0.932; O 1.263 0.970 0.784; H 2.944 2.121 0.626; H 1.865 2.516 1.979; H 1.412 2.970 0.321; C -2.226 1.562 -1.394; O -0.979 1.053 -1.042; H -3.005 1.201 -0.714; H -2.481 1.256 -2.412; H -2.209 2.655 -1.356; C -1.300 -0.944 2.597; O -1.038 -0.722 1.247; H -2.312 -0.609 2.842; H -0.589 -0.403 3.230; H -1.225 -2.012 2.821"}}, {"species": "C5Me5H", "name": "pentamethylcyclopentadiene", "formula": "C10H16", "smiles": "CC1=C(C)C(C)C(C)=C1C", "spin": "singlet"}], "run_times": ["search over shapes, conformers and spins, with the learned potential OrbMol-v2, 4 runs (2 to 41 atoms): 10 to 385 s each on 4 vCPUs (AMD EPYC).", "PBE0-D3(BJ) relaxations and vibrations, in the DFT code (41 atoms): 743 s on 16 vCPUs (AMD EPYC).", "single points in four functionals, with PBE0's charges and bond orders, in the DFT code, 2 runs (41 to 43 atoms): 327 to 533 s each on 16 vCPUs (AMD EPYC).", "PBE0-D3(BJ) relaxations and vibrations, in the DFT code (2 atoms): 4 s on 4 vCPUs (AMD EPYC).", "single points in four functionals, with PBE0's charges and bond orders, in the DFT code (2 atoms): 9 s on 4 vCPUs (AMD EPYC).", "PBE0-D3(BJ) relaxations and vibrations, in the DFT code, 2 runs (17 to 26 atoms): 76 to 150 s each on 8 vCPUs (AMD EPYC).", "single points in four functionals, with PBE0's charges and bond orders, in the DFT code, 2 runs (17 to 26 atoms): 89 to 93 s each on 8 vCPUs (AMD EPYC).", "CCSD(T) in a triple-zeta basis, and MP2 in a quadruple-zeta one, in the DFT code (41 atoms): 223 s on one H200.", "CCSD(T) in a triple-zeta basis, and MP2 in a quadruple-zeta one, in the DFT code (2 atoms): 3 s on 4 vCPUs (AMD EPYC).", "CCSD(T) in a triple-zeta basis, and MP2 in a quadruple-zeta one, in the DFT code (17 atoms): 349 s on 16 vCPUs (AMD EPYC).", "CCSD(T) in a triple-zeta basis, and MP2 in a quadruple-zeta one, in the DFT code (26 atoms): 394 s on 32 vCPUs (AMD EPYC).", "search for the saddle point, with the learned potential OrbMol-v2 (43 atoms): 2,525 s on 4 vCPUs (AMD EPYC).", "PBE0-D3(BJ) saddle search and vibrations, in the DFT code (43 atoms): 828 s on 16 vCPUs (AMD EPYC)."]}